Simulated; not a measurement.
{"formula": "AgTaO3", "space_group": "P4/mbm", "property": "Seebeck coefficient against doping and temperature", "of": {"carriers": "holes"}, "method": {"name": "Boltzmann equation at a constant relaxation time, on r²SCAN's bands with spin–orbit coupling", "program": "The DFT code and BoltzTraP2 26.3.1"}, "notes": ["BoltzTraP2 interpolated the bands from 306 k-points that symmetry leaves distinct, and misses further points near the edges by about 2 meV.", "Each mass is that of one parabolic band with as many holes and the same conductivity or Seebeck coefficient.", "The values without an axis are for grains of all orientations side by side.", "While one sign of carrier conducts, the coefficient depends on how the relaxation time changes with energy, and not on its length. The second set of values has scattering in proportion to the density of states, which in doped crystals missed measurements by more, nearly always falling short, and sometimes had the wrong sign.", "Doping only moves the Fermi level in the static crystal's bands, which is crude at 10²¹ per cm³. Phonon drag and polarons are left out, and whether the crystal can be so doped or so heated isn't calculated.", "The remaining notes are on the crystal's structure and ground state.", "r²SCAN puts Cu's and Ag's filled d levels too high, so such a compound's gap is typically 0.8 to 1.5 eV too narrow, and can close."], "caution": "Some of these results are doubtful; see the notes after them.", "values": {"net_doping_per_cm3": [1e+18, 1e+19, 1e+20, 1e+21], "seebeck_coefficient_microvolt_per_K": {"300 K": [575, 379, 197, 108], "600 K": [748, 550, 358, 201], "900 K": [839, 641, 445, 259]}, "seebeck_coefficient_with_scattering_by_density_of_states_microvolt_per_K": {"300 K": [501, 305, 123, -7], "600 K": [625, 427, 233, 63], "900 K": [712, 514, 317, 131]}, "seebeck_coefficient_by_axis_microvolt_per_K": {"a": {"300 K": [574, 378, 195, 93], "600 K": [730, 532, 339, 180], "900 K": [827, 629, 432, 249]}, "c": {"300 K": [577, 381, 201, 128], "600 K": [769, 571, 379, 223], "900 K": [852, 654, 457, 269]}}, "conductivity_over_relaxation_time_1e18_per_ohm_m_s": {"300 K": [0.021, 0.21, 2.0, 13], "600 K": [0.012, 0.12, 1.2, 9.4], "900 K": [0.0076, 0.075, 0.75, 6.8]}, "conductivity_over_relaxation_time_by_axis_1e18_per_ohm_m_s": {"a": {"300 K": [0.019, 0.18, 1.7, 11], "600 K": [0.0099, 0.098, 0.95, 7.2], "900 K": [0.0057, 0.057, 0.56, 5.0]}, "c": {"300 K": [0.026, 0.26, 2.4, 17], "600 K": [0.017, 0.16, 1.6, 14], "900 K": [0.011, 0.11, 1.1, 10]}}, "fermi_level_below_the_valence_band_top_eV": {"300 K": [-0.11, -0.05, 0.02, 0.13], "600 K": [-0.3, -0.18, -0.06, 0.07], "900 K": [-0.55, -0.37, -0.19, 0.0]}, "conductivity_mass_in_electron_masses": {"300 K": [1.3, 1.3, 1.4, 2.2], "600 K": [2.3, 2.3, 2.4, 3.0], "900 K": [3.7, 3.7, 3.8, 4.2]}, "seebeck_mass_in_electron_masses": {"300 K": [1.9, 1.9, 2.0, 4.0], "600 K": [3.6, 3.6, 3.7, 4.8], "900 K": [4.9, 4.9, 4.9, 5.3]}, "highest_power_factor_over_relaxation_time_1e10_W_per_m_K2_s": {"300 K": 15, "600 K": 38, "900 K": 45}, "doping_at_that_power_factor_per_cm3": {"300 K": 1e+21, "600 K": 1e+21, "900 K": 1e+21}, "seebeck_coefficient_at_that_power_factor_microvolt_per_K": {"300 K": 108, "600 K": 201, "900 K": 259}, "gap_of_these_bands_eV": 2.02}, "structure": {"cell": {"a": 5.537, "c": 3.964}, "sites": [["Ag", "2c", 0, 0.5, 0.5], ["Ta", "2a", 0, 0, 0], ["O", "2b", 0, 0, 0.5], ["O", "4g", 0.2044, 0.7044, 0]], "relaxed_in": "r²SCAN", "starting_structure": "a calculated one from the Open Quantum Materials Database"}, "ground_state": {"method": "r²SCAN", "program": "dft", "energy_above_hull_meV_per_atom": 2, "magnetic_order": "none"}, "notes_on_the_results": {"notes": ["The bands have a gap of 2.02 eV, against a gap of 2.09 eV without spin–orbit coupling.", "Within 0.3 eV of their top, the valence bands have maxima at M (one valley, shared by 2 bands), at a point near k = (0.35, 0, 0.24) (8 valleys, 0.18 eV lower), at A (one valley, 0.19 eV lower), at a point near k = (0.5, 0, 0.24) (4 valleys, 0.21 eV lower) and further off at other points. Here k is in the reciprocal axes of the conventional cell. Valleys with a barrier of under 15 meV between them count as one.", "The highest power factor is sought among the dopings of 10¹⁷ to 10²¹ per cm³ that give the coefficient the carriers' own sign, and leave the Fermi level within 0.5 eV of the gap. At 300, 600 and 900 K it is still rising at one of those limits."], "on_the_method": {"known_error": "In our only tests with gaps over 1 eV in r²SCAN, on three oxides and TiCoSb, whose gaps reach 2.2 eV, it fell short of all 14 measured coefficients, typically by a third."}}, "run_times": {"this_property": ["r²SCAN+SOC single point with band energies, 3 runs (10 atoms, 72 k-points): from 13 s (bands at 42 k-points) to 19 s (bands at 148 k-points) on 16 vCPUs (AMD EPYC), summing to 48 s.", "r²SCAN+SOC single point with band energies (10 atoms, 72 k-points, bands at 11 k-points): 13 s on 4 vCPUs (AMD EPYC).", "BoltzTraP2, band interpolation and Boltzmann transport (10 atoms, 10 bands, 306 irreducible k-points): 19 s on 4 vCPUs (AMD EPYC).", "BoltzTraP2, band interpolation and search for valleys (10 atoms, 10 bands, 306 irreducible k-points): 17 s on 4 vCPUs (AMD EPYC).", "Together these used 16 vCPU-minutes."]}}